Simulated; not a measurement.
{"formula": "SnReO4Cl", "space_group": "Pmn2_1", "property": "refractive index and optical absorption", "method": {"name": "r²SCAN+rVV10 by independent particles, moved to HSE06's gap, without excitons, local fields, phonons or spin–orbit coupling", "program": "dft", "known_error": "In our tests on 54 crystals with direct gaps over 1.2 eV, it missed the refractive index measured below the gap by 3% on average, while Abbe numbers were about a quarter too high, and absorption near the edge was often only half the measured."}, "notes": ["Local fields would lower the index and the absorption most for light polarised perpendicular to its chains. If p, d or f levels of Re form a band edge, spin–orbit coupling mixes them, which can shrink the spread between polarisations.", "The onsets share the error of HSE06's gap. In our tests on 25 oxides of early transition metals to which it gave 2 to 4 eV, HSE06 missed the measured gap, mostly an edge of absorption, by 0.4 eV on average, and was usually too wide.", "Coordinates of k are in the reciprocal axes of the conventional cell.", "The remaining notes are on the crystal's structure and ground state.", "The gap in r²SCAN+rVV10 is typically 20 to 30% too narrow, by our tests."], "caution": "Some of these results are doubtful; see the notes after them.", "values": {"refractive_index_at_long_wavelengths": 2.2, "electronic_permittivity": 4.82, "refractive_index_at_589_nm": 2.3, "refractive_index_at_589_nm_by_polarisation": {"along a": 2.34, "along b": 2.33, "along c": 2.22}, "birefringence_at_long_wavelengths": 0.085, "birefringence_at_589_nm": 0.126, "abbe_number": 15, "onset_of_direct_absorption_at_1_per_μm_eV": 3.61, "onset_above_band_gap_eV": 0.0, "onset_of_direct_absorption_at_10_per_μm_eV": 3.66, "direct_absorption_at_589_nm_per_μm": 0, "efficiency_of_an_ideal_solar_cell_0.5_μm_thick_by_direct_absorption_percent": 0.8}, "structure": {"cell": {"a": 5.675, "b": 9.383, "c": 4.524}, "sites": [["Sn", "2a", 0, 0.1755, 0], ["Re", "2a", 0, 0.6343, 0.0558], ["O", "2a", 0, 0.4599, 0.1705], ["O", "2a", 0, 0.6312, 0.6783], ["O", "4b", 0.2555, 0.7229, 0.1685], ["Cl", "2a", 0, 0.9629, 0.6349]], "relaxed_in": "r²SCAN+rVV10", "starting_structure": "a calculated one, made by putting other elements into a structure from the Materials Project or the Crystallography Open Database and relaxing it with the learned potential PET-OMat"}, "ground_state": {"method": "r²SCAN+rVV10", "program": "dft", "energy_above_hull_meV_per_atom": 97, "magnetic_order": "none"}, "notes_on_the_results": {"notes": ["Every transition is moved up by 0.67 eV, which makes the least direct gap 3.61 eV, as in HSE06. That is also its band gap.", "The transition across r²SCAN+rVV10's least direct gap, at the zone-boundary point k = (0.5, 0, 0.5), is allowed: its Kane energy 2|p|²/m is 1.07 eV, as a mean over polarisations (1.1 along a, 2.1 along b and 0.01 along c). Several states lie at each end, and the Kane energy is summed over those at one end.", "Some polarisation reaches 1 per μm at 3.61 eV, and at 3.72 eV all of them do, a spread of 0.10 eV. By axis, it is first reached at 3.61 eV along a, 3.61 eV along b and 3.72 eV along c.", "Up to 11 eV, the mean ε₂, smoothed by 0.1 eV, has peaks of 5.2 at 3.9 eV, 8.5 at 5.6 eV, 5.4 at 7.1 eV and 6.3 at 8.2 eV.", "Spin–orbit coupling, which is left out, narrows the least direct gap by 0.06 eV, and may move the onsets by as much."]}, "run_times": {"this_property": ["HSE06 single point with band energies (14 atoms, 60 k-points, bands at 8 k-points): 18 s on 16 vCPUs (AMD EPYC).", "r²SCAN+rVV10 single point with independent-particle optics (14 atoms, 90 k-points, 119 bands, k·p interpolation between the k-points): 81 s on 4 vCPUs (Intel Xeon).", "r²SCAN+rVV10 single point with independent-particle optics (14 atoms, 90 k-points, 1 k-point for the optics, 35 empty bands): 65 s on 4 vCPUs (Intel Xeon).", "Together these used 15 vCPU-minutes."]}}